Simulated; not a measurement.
{"formula": "Sr2FeO3Cl", "space_group": "P4/nmm", "property": "lattice thermal conductivity", "of": {"temperature_K": 300}, "method": {"name": "the phonons' Boltzmann equation with three-phonon, four-phonon and isotope scattering but none by spins, and wave-like tunnelling between branches, on forces from r²SCAN+U", "program": "The DFT code, phono3py 4.13 and FourPhonon 1.3, with our own scripts for the force constants", "known_error": "In our test of r²SCAN near 300 K on 44 crystals that are bonded in three dimensions, it lay typically 13% above single crystals' measured values and 50% above polycrystals', and one in ten was off by a factor of 2. None of those was a metal or a magnet, or held hydrogen."}, "notes": ["The conductivity is a mean over directions, for the perfect lattice as it is at 0 K, whether or not that survives to this temperature.", "The force constants were fitted to the forces in 38 randomly displaced supercells, with Born charges found by perturbation theory with PBEsol+U, on the crystal as relaxed in that, with a U of 3.5 eV on Fe.", "The strongest bonds set the cubic forces' share, which says little of a loosely held atom.", "The carriers' medians are weighted by the heat that each mode carries, and that of the free path needn't be the product of the other two. These medians follow whichever modes still carry the heat, so more scattering can raise them.", "The carriers' speed along a direction is only its part that way, and the figures that name no direction are of the mean.", "Branches are counted from the lowest at each wavevector.", "The phonons' mesh has 507 wavevectors, and a listed mode's share of the heat is that of all its equivalent wavevectors together. The modes nearest Γ also stand for the longer waves that the mesh misses, so their shares, and those of the lowest frequencies, depend on the mesh.", "Tunnelling between branches is in the conductivity, and is left out of the shares of the heat and of the medians.", "An element's sites are numbered in the order in which the structure lists them.", "The heat capacity and the diffusivity too are the vibrations' alone.", "Wavevectors q are in the reciprocal axes of the conventional cell.", "The remaining notes are on the crystal's structure and ground state.", "In our tests on oxides, the gap in r²SCAN with a U missed measured ones by 0.5 eV on average, and was about as often too wide as too narrow.", "r²SCAN+U can choose the wrong magnetic order, or give one to a crystal that really has none."], "structure": {"origin_choice": 2, "cell": {"a": 3.931, "c": 14.375}, "sites": [["Sr", "2c", 0.25, 0.25, 0.0958], ["Sr", "2c", 0.25, 0.25, 0.343], ["Fe", "2c", 0.25, 0.25, 0.7937], ["O", "2c", 0.25, 0.25, 0.9256], ["O", "4f", 0.75, 0.25, 0.2297], ["Cl", "2c", 0.25, 0.25, 0.5764]], "relaxed_in": "r²SCAN+U (U = 2.5 eV on Fe)", "starting_structure": "a measured one from the Crystallography Open Database"}, "values": {"conductivity_W_per_m_K": 3.9, "conductivity_by_axis_W_per_m_K": {"a": 5.2, "b": 5.2, "c": 1.4}, "isotopically_pure_conductivity_W_per_m_K": 4.0, "conductivity_in_100_nm_grains_W_per_m_K": 3.1, "conductivity_by_axis_within_one_100_nm_grain_W_per_m_K": {"a": 4.2, "b": 4.2, "c": 1.1}, "frequency_below_which_heat_is_carried_in_100_nm_grains_cm-1": {"50%": 85, "90%": 335}, "percent_of_heat_by_the_lowest_three_branches_in_100_nm_grains": 44, "lattice_thermal_diffusivity_mm2_per_s": 1.8, "isochoric_heat_capacity_MJ_per_m3_K": 2.25, "heat_carriers": {"median_free_path_nm": 18, "median_speed_km_per_s": 2.7, "median_lifetime_ps": 6.7, "percent_of_heat_capacity_that_carries_half_the_heat": 1.7}, "heat_carriers_along_the_best_direction": {"median_speed_km_per_s": 2.3, "median_lifetime_ps": 6.6, "percent_of_heat_capacity_that_carries_half_the_heat": 1.1}, "heat_carriers_along_the_worst_direction": {"median_speed_km_per_s": 1.7, "median_lifetime_ps": 12, "percent_of_heat_capacity_that_carries_half_the_heat": 0.27}, "frequency_below_which_heat_is_carried_cm-1": {"50%": 72, "90%": 310}, "percent_of_heat_by_frequency_cm-1": {"0 to 50": 30, "50 to 100": 37, "100 to 150": 10, "150 to 200": 6, "200 to 250": 2, "250 to 300": 4, "300 to 350": 3, "350 to 400": 3, "over 400": 5}, "percent_of_heat_by_branch": {"1": 20, "2": 19, "3": 14, "4": 6, "5": 7, "6": 2, "7 to 42": 31}, "modes_that_carry_the_most_heat": [{"branch": 3, "at": "q = (1/13, 0, 0)", "equivalent_wavevectors": 4, "frequency_cm-1": 37, "speed_km_per_s": 5.5, "lifetime_ps": 29, "percent_of_heat": 6.0}, {"branch": 1, "at": "q = (1/13, 0, 0)", "equivalent_wavevectors": 4, "frequency_cm-1": 20, "speed_km_per_s": 3.1, "lifetime_ps": 47, "percent_of_heat": 3.1}, {"branch": 2, "at": "q = (1/13, 0, 1/3)", "equivalent_wavevectors": 8, "frequency_cm-1": 35, "speed_km_per_s": 3.4, "lifetime_ps": 15, "percent_of_heat": 2.4}, {"branch": 2, "at": "q = (1/13, 0, 0)", "equivalent_wavevectors": 4, "frequency_cm-1": 27, "speed_km_per_s": 4.0, "lifetime_ps": 21, "percent_of_heat": 2.3}, {"branch": 5, "at": "q = (1/13, 1/13, 1/3)", "equivalent_wavevectors": 8, "frequency_cm-1": 72, "speed_km_per_s": 4.2, "lifetime_ps": 11, "percent_of_heat": 2.2}, {"branch": 1, "at": "q = (1/13, 1/13, 0)", "equivalent_wavevectors": 4, "frequency_cm-1": 26, "speed_km_per_s": 2.7, "lifetime_ps": 41, "percent_of_heat": 1.9}, {"branch": 2, "at": "q = (2/13, 1/13, 1/3)", "equivalent_wavevectors": 16, "frequency_cm-1": 51, "speed_km_per_s": 3.1, "lifetime_ps": 8.9, "percent_of_heat": 1.7}, {"branch": 2, "at": "q = (2/13, 1/13, 0)", "equivalent_wavevectors": 8, "frequency_cm-1": 46, "speed_km_per_s": 3.6, "lifetime_ps": 12, "percent_of_heat": 1.6}], "heat_capacity_weighted_anharmonic_linewidth_percent_of_frequency": 2.8, "cubic_forces_at_classical_thermal_displacements_percent_of_harmonic": 16, "four_phonon_percent_of_heat_carrying_phonons_scattering": 12, "tunnelling_percent_of_conductivity": 8}, "ground_state": {"method": "r²SCAN+U", "program": "dft", "energy_above_hull_meV_per_atom": 0, "magnetic_order": "antiferromagnetic"}, "notes_on_the_results": {"notes": ["The forces are those of the antiferromagnetic state that was calculated, at 0 K. Its spins then have less symmetry than the crystal, so the fit averages the force constants over their domains, and misses the harmonic forces by 0.7%. Heat that the spins carry is left out, and so is their scattering of phonons. That scattering would lower the lattice's part, above all where the spins are disordered. In our test at 300 K, MnF₂, MnO and MnTe, and NiO and Fe₂O₃ with a U, came out at 0.7 to 1.4 times their measured conductivities, but Cr₂O₃ at 3.4 times.", "The conductivity would be 15% higher without four-phonon scattering, and 1% lower in the relaxation-time approximation.", "Our own correction for the longest sound waves, which phono3py's mesh samples poorly, gives 9% of the conductivity.", "The grains' walls are taken to scatter every phonon. The conductivity in grains includes 0.34 W/(m K) of tunnelling, which was calculated again with the walls' scattering added to the modes' widths. The values by axis within one grain include tunnelling.", "Tunnelling isn't calculated again for the mean values without four-phonon scattering and with one isotope of each element, but is held at 0.33 W/(m K).", "By the fitted force constants, the lowest optical mode at Γ is 57 cm⁻¹, moving the atoms mostly perpendicular to c, with 60% of its kinetic energy on Sr (39% on Sr2 and 22% on Sr1), 18% on Fe and 13% on O (11% on O2); and the lowest mode of the waves that double the cell, at Z, is 30 cm⁻¹, moving the atoms mostly perpendicular to c, with 60% of its kinetic energy on Sr (38% on Sr1 and 22% on Sr2), 20% on Fe and 16% on O (10% on O2). Under 40 cm⁻¹ the fit can be off by tens of cm⁻¹, and can hide a weak instability. A mode can be low because its atoms are heavy, so these shares needn't show which atom is held most loosely.", "A separate calculation of its harmonic spectrum, by frozen waves, found no imaginary mode at its own wavevectors."]}, "run_times": {"this_property": ["Drawing of randomly displaced supercells: 1 s on 4 vCPUs (AMD EPYC).", "r²SCAN+U single point, 42 runs (spin-polarised): from 14 s (84 atoms, 2 k-points) to 1.9 min (140 atoms, 2×2×2 k-mesh) on 16 vCPUs, summing to 25 min.", "PBEsol+U single point (28 atoms, 18 k-points, spin-polarised): 13 s on 4 vCPUs (AMD EPYC).", "PBEsol+U single point (28 atoms, 100 k-points, spin-polarised): 14 s on 16 vCPUs (AMD EPYC).", "PBEsol+U relaxation (28 atoms, 18 k-points, spin-polarised, 6 steps): 14 s on 16 vCPUs (AMD EPYC).", "PBEsol+U single point with band energies, 2 runs (28 atoms, 100 k-points, spin-polarised): 21 s (bands at 12 k-points) and 39 s (bands at 39 k-points) on 16 vCPUs (AMD EPYC).", "PBEsol+U DFPT permittivity and Born charges with their ground state (28 atoms, 32 k-points, further k-points of its own for the field's response, spin-polarised): 60 s on 16 vCPUs (AMD EPYC).", "phono3py and FourPhonon, phonon Boltzmann transport with three-phonon scattering and randomly sampled four-phonon processes, after a fit of force constants to given forces (14 atoms, 507 three-phonon q-points): 2.9 min on 16 vCPUs (Intel Xeon).", "Together these used 8.2 vCPU-hours."]}}